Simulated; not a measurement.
{"formula": "C4H9NO3", "space_group": "P2_12_12_1", "property": "refractive index and optical absorption", "method": {"name": "r²SCAN+rVV10 by independent particles, moved to HSE06's gap, without excitons, local fields, phonons or spin–orbit coupling", "program": "dft", "known_error": "In our tests on three crystals of molecules or rare-gas atoms the refractive index was 6 to 9% too high, partly because their relaxed cells are denser than the measured ones."}, "notes": ["Local fields, which are strong in a molecule or a molecular ion, would lower the index most along its bonds, and can halve the birefringence, though they hardly changed a carbonate's.", "The onsets rest on HSE06's gap, which is too narrow in such crystals, and leave out excitons, which lower a real edge and so take back much of that error, or reverse it. In our two tests, that gap lay 0.3 and 0.4 eV above the measured edge of absorption.", "The remaining notes are on the crystal's structure and ground state.", "In a crystal of molecules, the gap in r²SCAN+rVV10 was typically 35 to 45% narrower than by G₀W₀ in our tests."], "structure": {"cell": {"a": 5.068, "b": 7.479, "c": 13.552}, "sites": [["C", "4a", 0.0567, 0.0792, 0.2492], ["C", "4a", 0.0795, 0.4174, 0.4548], ["C", "4a", 0.1497, 0.1532, 0.1499], ["C", "4a", 0.1786, 0.0084, 0.0709], ["H", "4a", 0.0398, 0.3264, 0.7964], ["H", "4a", 0.0085, 0.2514, 0.1232], ["H", "4a", 0.0089, 0.73, 0.5936], ["H", "4a", 0.0474, 0.3297, 0.5181], ["H", "4a", 0.128, 0.6296, 0.6936], ["H", "4a", 0.154, 0.3369, 0.3938], ["H", "4a", 0.1773, 0.091, 0.5973], ["H", "4a", 0.2285, 0.5163, 0.4754], ["H", "4a", 0.2033, 0.9791, 0.4293], ["O", "4a", 0.1876, 0.5553, 0.2411], ["O", "4a", 0.2171, 0.8995, 0.4877], ["O", "4a", 0.2321, 0.0466, 0.3118], ["N", "4a", 0.0937, 0.7532, 0.6614]], "relaxed_in": "r²SCAN+rVV10", "starting_structure": "a measured one from the Crystallography Open Database"}, "values": {"refractive_index_at_long_wavelengths": 1.59, "electronic_permittivity": 2.54, "refractive_index_at_589_nm": 1.61, "refractive_index_at_589_nm_by_polarisation": {"along a": 1.65, "along b": 1.55, "along c": 1.61}, "birefringence_at_long_wavelengths": 0.094, "birefringence_at_589_nm": 0.1, "abbe_number": 68, "onset_of_direct_absorption_at_1_per_μm_eV": 7.07, "onset_above_band_gap_eV": 0.07, "onset_of_direct_absorption_at_10_per_μm_eV": 7.72, "direct_absorption_at_589_nm_per_μm": 0, "efficiency_of_an_ideal_solar_cell_0.5_μm_thick_by_direct_absorption_percent": 0.0}, "ground_state": {"method": "r²SCAN+rVV10", "program": "dft", "energy_above_hull_meV_per_atom": 108, "magnetic_order": "none"}, "notes_on_the_results": {"notes": ["Every transition is moved up by 1.35 eV, which makes the least direct gap 7.01 eV, as in HSE06. That is also its band gap, to within 0.02 eV.", "The transition across r²SCAN+rVV10's least direct gap, at Γ, is weak: its Kane energy 2|p|²/m is 0.06 eV, as a mean over polarisations (0.00 along a, 0.00 along b and 0.18 along c). The first transition at that point whose mean Kane energy is 1 eV or more lies 0.83 eV higher.", "Some polarisation reaches 1 per μm at 7.02 eV, and at 7.13 eV all of them do, a spread of 0.11 eV. By axis, it is first reached at 7.13 eV along a, 7.11 eV along b and 7.02 eV along c.", "Up to 14 eV, the mean ε₂, smoothed by 0.1 eV, has peaks of 3.5 at 8.0 eV, 1.8 at 10.1 eV and 2.7 at 12.5 eV."]}, "run_times": {"this_property": ["HSE06 single point with band energies (68 atoms, 18 k-points, bands at 9 k-points): 84 s on 16 vCPUs (Intel Xeon).", "r²SCAN+rVV10 single point with independent-particle optics (68 atoms, 36 k-points, 18-point k-mesh for the optics, 245 bands, k·p interpolation between the k-points): 72 s on 16 vCPUs (Intel Xeon).", "r²SCAN+rVV10 single point with independent-particle optics (68 atoms, 36 k-points, 1 k-point for the optics, 107 empty bands): 57 s on 16 vCPUs (Intel Xeon).", "Together these used 57 vCPU-minutes."]}}